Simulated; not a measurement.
{"formula": "Sr2SnGe", "space_group": "P2_1/m", "property": "optical response and colour of a metal", "method": {"name": "r²SCAN", "program": "dft", "known_error": "In our tests on 21 metals, its reflectance near 633 nm missed the measured one by 4 percentage points in the median, but by 19 to 28 in copper, TiN and AuAl₂, and in an earlier test by 38 in VN."}, "notes": ["The spectrum is that of independent particles, without local fields or spin–orbit coupling. The free electrons' damping isn't calculated, but taken as 0.1 eV. The transitions between bands are smeared by 0.1 eV, and their lifetimes, which would smooth peaks and dips, are left out.", "A reflectance is a flat surface's at normal incidence, and the colour is that of its mirror reflection in daylight. They and ε are means over polarisations. The film is free-standing and has that mean ε, and the sunlight is AM1.5G. The sphere is far smaller than the wavelength, and a value for a range is a mean over photon energy.", "The lowest plasmon is taken as the first energy at which ε₁ rises through zero with an ε₂ under 2, or under 5 if that zero is sharp. The strongest peak of energy loss can lie far higher. Over 8 eV ε₁ often grazes zero, so the plasmon can be many eV wide, and another zero could have counted. Its energy hasn't been tested against measurement."], "structure": {"cell": {"a": 6.397, "b": 4.347, "c": 9.499, "beta": 105.3}, "sites": [["Sr", "2e", 0.1956, 0.25, 0.4261], ["Sr", "2e", 0.7142, 0.25, 0.9378], ["Sn", "2e", 0.6376, 0.25, 0.2853], ["Ge", "2e", 0.1352, 0.25, 0.7878]], "relaxed_in": "r²SCAN", "starting_structure": "a calculated one from the Alexandria database"}, "values": {"unscreened_plasma_energy_of_free_electrons_eV": 2.57, "least_unscreened_plasma_energy_over_polarisations_eV": 1.65, "polarisation_of_plasmon_and_onset": "in the direction in which the crystal conducts best", "lowest_plasmon_eV": 11.66, "interband_onset_eV": null, "reflectance_percent": {"450 nm": 44, "550 nm": 45, "633 nm": 41, "650 nm": 40}, "permittivity_at_633_nm": {"ε1": 17, "ε2": 11}, "interband_ε2": {"0.5 eV": 7.6, "0.75 eV": 9.7, "1 eV": 5.5, "1.25 eV": 3.5, "1.5 eV": 5.1, "2 eV": 13, "3 eV": 14, "5 eV": 5.3}, "colour_CIELAB": {"L*": 72, "a*": -1, "b*": 0, "C*": 1}, "sunlight_absorbed_by_an_opaque_piece_percent": 61, "daylight_through_a_10_nm_film_percent": 25, "width_of_hyperbolic_range_eV": 0.0, "absorption_of_a_small_sphere_in_water_um2_per_um3": {"400 to 700 nm": 10, "700 to 1350 nm": 5.2}, "mean_interband_ε2_from_800_to_2500_nm": 6.2}, "ground_state": {"method": "r²SCAN", "program": "dft", "energy_above_hull_meV_per_atom": 14, "magnetic_order": "none"}, "notes_on_the_results": {"notes": ["The free electrons' plasma energy is 2.57 eV (3.2 along b, 2.6 at 40° from c and 1.7 at 25° from a). The plasmon is given for light polarised in the direction in which the crystal conducts best. That polarisation's ε₁ first rises through zero at 0.89 eV, but with an ε₂ of 6.1 that is too damped to count as a plasmon. The lowest zero that is sharp, or has little loss, is the plasmon at 11.66 eV.", "Up to 8 eV, the mean ε₂ of the transitions between bands has local peaks of 10 at 0.7 eV and 19 at 2.2 eV. For light polarised in the direction in which the crystal conducts best, the ε₂ of the transitions between bands is already over 1 at 0.3 eV, the lowest energy that is looked at, so no onset is given. A clear window, in which it stays under 1 just above the plasmon, is looked for only where the plasmon lies under 5 eV.", "At 633 nm, by axis, ε is 11 + 5.2i at 38° from c, 16 + 11i at 22° from a and 24 + 19i along b. Depending on the polarisation, the reflectance runs from 32 to 50%, a contrast of 18 points.", "Between 0.5 and 5 eV, a small sphere of it in water absorbs with its most prominent peak at 1.00 eV, where its cross-section for each volume is 9.0 μm² per μm³ and ε is −2.0 + 5.9i for the polarisation that absorbs most. By 5 eV that cross-section has risen further, to 90. The sphere's plasmon needs ε₁ near −3.5 and a small ε₂.", "From 2.35 eV to 4.03 eV, ε₁ is negative for one polarisation and positive for another, and that is the widest of several such stretches. But to count as hyperbolic it has to be larger in size than ε₂ in both, and no such range is 0.05 eV wide. Within that stretch it comes nearest at 3.08 eV, where ε is −6.2 + 12i along b and 8.2 + 12i at 41° from c."]}, "run_times": {"this_property": ["r²SCAN single point with independent-particle optics (8 atoms, 240 k-points, 120-point k-mesh for the optics, 139 bands, k·p interpolation between the k-points): 2.6 min on 4 vCPUs (AMD EPYC)."]}}